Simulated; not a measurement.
{"formula": "CsClO4", "space_group": "F-43m", "property": "relaxed structure and formation energy", "method": {"name": "r²SCAN", "program": "dft", "known_error": "On oxides and halides in our tests, it missed measured formation enthalpies by 0.07 eV per atom and volumes by 1% on average. Its competing phases and elements may have used any of our builds. Put on one zero, their energies agreed within 0.13 meV per atom in nine of ten, but about one magnetic run in fifty ended in another state."}, "notes": ["A learned potential took the relaxation's first steps, and DFT finished it. No distortion of lower symmetry was looked for, except any that an order of spins or orbitals brings, so the crystal may be unstable against one.", "The hull is built from a list of measured and predicted phases of these elements, in the same method. Most of those were relaxed by a learned potential and then loosely by DFT, which in a few left the potential's cell as it was.", "The formation energy is relative to bcc Cs, Cl₂ molecules and O₂ molecules.", "A real form can lie above another if it is made at high pressure or temperature. DFT can also misrank two forms, as r²SCAN puts rutile above anatase, and hcp Co above bcc.", "The gap in r²SCAN is typically 20 to 30% too narrow, by our tests."], "structure": {"cell": {"a": 7.895}, "sites": [["Cs", "4a", 0, 0, 0], ["Cl", "4b", 0.5, 0.5, 0.5], ["O", "16e", 0.3939, 0.3939, 0.3939]], "relaxed_in": "r²SCAN", "before_relaxation": {"source": "a calculated one from the Materials Project", "space_group": "F-43m", "cell": {"a": 7.848}, "sites": [["Cs", "4a", 0, 0, 0], ["Cl", "4b", 0.5, 0.5, 0.5], ["O", "16e", 0.3935, 0.3935, 0.3935]]}}, "values": {"formation_energy_eV_per_atom": -0.737, "energy_above_hull_meV_per_atom": 32, "cohesive_energy_eV_per_atom": 2.96, "band_gap_eV": 6.31, "gap_is_direct": true, "least_direct_gap_eV": 6.31, "density_g_per_cm3": 3.14, "volume_Å3_per_atom": 20.5, "magnetic_order": "none", "dimensions_of_bonding": 3, "is_polar": false, "nearest_neighbours_Å": {"Cl–O": 1.45, "Cs–O": 3.33}, "neighbours": {"Cs": "12 O at 3.33 Å", "Cl": "4 O at 1.45 Å", "O": "1 Cl at 1.45 Å and 3 Cs at 3.33 Å"}, "lowest_mixture_of_other_formulas": [{"formula": "O2", "space_group": "C2/m", "share_of_atoms": 0.667, "formation_energy_eV_per_atom": -0.028, "structure_is_from": "the Materials Project"}, {"formula": "CsCl", "space_group": "Pm-3m", "share_of_atoms": 0.333, "formation_energy_eV_per_atom": -2.248, "structure_is_from": "the Materials Project"}], "energy_above_that_mixture_meV_per_atom": 32}, "measured": ["Measured on CsClO4 (H0_2, Pnma): density 3.327 g/cm³.", "Measured on CsClO4 (Pnma): density 3.33 g/cm³ (277 K).", "Measured on CsClO4 (Pnma): formation enthalpy -443.1 kJ/mol (298.15 K, evaluated thermochemical table).", "Measured on CsClO4 (Pnma): formation enthalpy -443.1 kJ/mol, or -0.7654 eV/atom (298 K).", "Measured on CsClO4 (Pnma): formation enthalpy -443.1 kJ/mol, or -0.7654 eV/atom (298.15 K, evaluated thermochemical table).", "Measured: volume 21.01 Å³/atom (diffraction)."], "notes_on_the_results": {"notes": ["Another structure of this formula, one from the Materials Project in space group Pnma, lies 15 meV per atom below the crystal. That structure has a formation energy of −0.752 eV per atom and 19.4 Å³ per atom, and is listed with 24 atoms in its primitive cell. On its own mesh of k-points, that structure's gap is 6.6 eV in r²SCAN. The Materials Project or the COD lists a sample in that space group.", "The relaxed crystal is itself among the listed phases, one from the Materials Project, and the Materials Project or the COD lists a sample in its space group.", "No moments survive from a start with parallel spins.", "The band gap is direct, at Γ. The valence bands are as high at L, to within 0.01 eV."]}, "run_times": {"relaxation_and_ground_state": ["r²SCAN single point, 2 runs (6 atoms): 5 s (4×4×4 k-mesh, spin-polarised) and 6 s (7×7×7 k-mesh) on 4 vCPUs (Intel Xeon).", "r²SCAN relaxation (6 atoms, 4×4×4 k-mesh, 5 steps): 7 s on 4 vCPUs (Intel Xeon).", "r²SCAN single point with band energies, 2 runs (6 atoms, 4×4×4 k-mesh): 8 s (bands at 11 k-points) and 13 s (bands at 33 k-points) on 4 vCPUs (Intel Xeon).", "Together these used 2.6 vCPU-minutes."]}}